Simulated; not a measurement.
{"formula": "CsTeF5", "space_group": "Pnma", "property": "dielectric response", "method": {"name": "r²SCAN perturbation theory, at 0 K", "program": "dft", "known_error": "In our tests against measurements, in r²SCAN, electronic permittivities of main-group and closed-shell compounds were typically 4% too high (65 crystals), and static ones under 20 were 4% off (85, mostly measured at room temperature)."}, "notes": ["The indices and the reflectance, at normal incidence, hold well below the gap and above the vibrations, and the polarisability is by Clausius and Mossotti's relation. A single permittivity is a mean over directions, and the single index and the reflectance follow from the mean electronic permittivity. The principal indices are listed lowest first, and the birefringence is their spread.", "Tensors have x along a and y in the plane of a and b, and a Born tensor is that of the atom at its site's listed position, with a row for each direction of the field. An element's sites are numbered in the structure's order.", "The listed frequencies are harmonic, at Γ and transverse, with each degenerate set given once. Stability away from Γ wasn't calculated.", "The values leave out spin–orbit coupling.", "The remaining notes are on the crystal's structure and ground state.", "The gap of a halide in r²SCAN is typically 25 to 35% too narrow, by our tests."], "structure": {"cell": {"a": 10.187, "b": 6.659, "c": 8.269}, "sites": [["Cs", "4c", 0.1693, 0.25, 0.1344], ["Te", "4c", 0.069, 0.25, 0.6381], ["F", "4c", 0.2496, 0.25, 0.6937], ["F", "8d", 0.0702, 0.0382, 0.8071], ["F", "8d", 0.136, 0.0468, 0.4809]], "relaxed_in": "r²SCAN", "starting_structure": "a calculated one from the Materials Project"}, "values": {"static_permittivity": 5.98, "electronic_permittivity": 2.2, "ionic_permittivity": 3.78, "refractive_index": 1.48, "principal_refractive_indices": [1.438, 1.495, 1.512], "birefringence": 0.074, "reflectance_below_the_gap": 0.038, "electronic_polarisability_Å3_per_formula_unit": 9.54, "static_permittivity_tensor": [[4.77, 0, 0], [0, 7.02, 0], [0, 0, 6.15]], "electronic_permittivity_tensor": [[2.07, 0, 0], [0, 2.29, 0], [0, 0, 2.24]], "born_charges_e": [{"site": "Cs", "mean": 1.33, "tensor": [[1.26, 0, -0.1], [0, 1.35, 0], [-0.11, 0, 1.39]]}, {"site": "Te", "mean": 3.96, "tensor": [[2.98, 0, -0.16], [0, 4.69, 0], [-0.06, 0, 4.2]]}, {"site": "F1", "mean": -0.9, "tensor": [[-1.37, 0, -0.24], [0, -0.67, 0], [-0.32, 0, -0.65]]}, {"site": "F2", "mean": -1.07, "tensor": [[-0.63, -0.12, 0.03], [0.04, -1.28, 0.71], [-0.15, 0.64, -1.31]]}, {"site": "F3", "mean": -1.12, "tensor": [[-0.8, 0.16, 0.11], [0.38, -1.4, -0.65], [0.28, -0.61, -1.16]]}], "infrared_active_frequencies_cm-1": [25, 44, 50, 54, 62, 65, 69, 73, 86, 87, 92, 153, 154, 163, 202, 237, 247, 267, 287, 329, 329, 334, 421, 453, 465, 468, 497, 515, 597, 616], "permittivity_that_each_adds": [0.22, 0.36, 0.0, 0.13, 0.14, 0.92, 0.3, 0.44, 0.1, 0.02, 0.0, 0.05, 0.0, 0.06, 0.0, 0.0, 0.0, 0.18, 0.05, 0.06, 0.03, 0.0, 0.37, 0.28, 0.01, 0.02, 0.0, 0.0, 0.05, 0.0], "other_optical_frequencies_cm-1": [32, 40, 40, 45, 46, 47, 48, 52, 55, 60, 62, 63, 63, 74, 76, 80, 84, 90, 103, 107, 110, 111, 159, 159, 161, 163, 163, 202, 214, 216, 232, 241, 279, 292, 331, 331, 332, 334, 337, 430, 446, 458, 458, 459, 464, 471, 477, 497, 504, 597, 616], "highest_polar_longitudinal_frequency_cm-1": 619}, "ground_state": {"method": "r²SCAN", "program": "dft", "energy_above_hull_meV_per_atom": 0, "magnetic_order": "none"}, "notes_on_the_results": {"notes": ["Of the 3.78 that the ions add to the mean permittivity, 0.92 comes from the vibration at 65 cm⁻¹ (kinetic energy 62% F and 33% Cs), 0.44 from that at 73 cm⁻¹ (62% Cs, 23% Te and 15% F) and 0.37 from that at 421 cm⁻¹ (80% F and 20% Te). The lowest vibration that adds 0.1 or more is at 25 cm⁻¹ (46% Cs, 33% Te and 21% F), and adds 0.22. The polar vibrations' mean frequency, weighted by what each adds and taken over inverse squares, is 61 cm⁻¹.", "The lowest optical vibration's kinetic energy is 46% Cs, 33% Te and 21% F, and the highest one's 86% F and 14% Te.", "The structure's symmetry forbids piezoelectricity."]}, "run_times": {"this_property": ["r²SCAN DFPT Γ-point phonons, permittivity and Born charges with their ground state (28 atoms, 24 k-points, further k-points of its own for the field's response): 1.7 min on 16 vCPUs (Intel Xeon)."]}}